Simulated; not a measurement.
{"formula": "V2O5", "space_group": "Pmmn", "property": "point defect", "of": {"defect": "interstitial O"}, "method": {"name": "r²SCAN+rVV10 supercell at one k-point, searched from several starting structures in PBEsol, corrected for its size, and set against HSE06's band edges", "program": "VASP 6.6.1, with our DFT code for the band edges and the permittivity, and pydefect 0.10.1 for the correction", "known_error": "This sort of defect wasn't checked systematically, but donors' levels deeper than 0.1 eV were 0.4 eV from measured ones on average, and anion vacancies' 0.6 eV; formation energies were 0.5 eV off for Schottky and Frenkel pairs, nearly all in halides, and a like calculation of neutral oxygen vacancies was 0.8 eV off."}, "notes": ["Charges from 0 to −2 were calculated, in a supercell of 112 atoms whose images lie 11.0 Å apart. There, at one mean-value k-point, away from Γ, VASP relaxed nine defect structures with PBEsol, and then, with r²SCAN+rVV10, the best at each charge that the defect held. A relaxation stops, often at its first step in the second functional, once it is predicted to gain under 4 meV more in the first or 8 meV in the second, and that gain is counted. One that runs out of steps may have up to 50 meV left. The size correction (after Kumagai and Oba) uses a static permittivity of 5 to 27 by axis.", "O₂ is taken as no richer than at 1000 K and 1 bar, and all else is at 0 K.", "Only its likeliest places were calculated, so a lower one may have been missed. Only the nearest neighbours are listed, so longer bonds may be left out. In such a compound of V, HSE06's gap may be too wide as well as too narrow, and the levels' depths err with it. The edges' error also passes into the formation energies of charged states, and of those with a shallow or localised carrier.", "The remaining notes are on the crystal's structure and ground state.", "A real form can lie above another if it is made at high pressure or temperature. DFT can also misrank two forms, as r²SCAN puts rutile above anatase, and hcp Co above bcc.", "In our tests on thirteen oxides of pentavalent V, the gap in r²SCAN was from 13% narrower than the measured one to 30% wider, and more often wider."], "caution": "The crystal's structure or ground state is in some doubt; see the notes after the results.", "values": {"host_band_gap_eV": 3.26, "stable_charges": [0, -2], "further_charges_may_be_stable": true, "transition_levels": [{"charges": "0/-2", "above_valence_band_eV": 2.63, "below_conduction_band_eV": 0.63}], "formation_energy_with_fermi_level_at_valence_band_top_eV": {"0": 1.83, "-2": 7.1}, "formation_energy_with_fermi_level_in_mid_gap_eV": 1.83, "growth_for_these_energies": {"favours_the_defect": "most", "chemical_potentials_from_elements_at_0_K_eV": {"O": -1.1}, "in_equilibrium_with": ["solid V₃O₇ from the Materials Project"]}}, "structure": {"origin_choice": 2, "cell": {"a": 3.535, "b": 11.563, "c": 4.222}, "sites": [["V", "4e", 0.25, 0.1018, 0.1119], ["O", "2a", 0.25, 0.25, 0.0065], ["O", "4e", 0.25, 0.1032, 0.4852], ["O", "4e", 0.25, 0.5687, 0.9962]], "relaxed_in": "r²SCAN+rVV10", "starting_structure": "a measured one from the Crystallography Open Database"}, "ground_state": {"method": "r²SCAN+rVV10", "program": "our DFT code", "energy_above_hull_meV_per_atom": 13, "magnetic_order": "none"}, "notes_on_the_results": {"notes": ["Aligned by the mean electrostatic potential, HSE06's valence-band top lies 0.66 eV below r²SCAN+rVV10's, and its conduction-band bottom 0.59 eV above r²SCAN+rVV10's, whose gap is 2.01 eV with the supercell's settings. Unless it is said below, a deep level stays put while those edges move, so its depth changes by that edge's shift.", "The level (0/−2) takes more than one electron at once (negative U), and there the charge −1 lies 1.07 eV higher.", "At a charge of −2, it has 1 V at 1.61 Å, and one V atom has moved 1.1 Å towards it. At a charge of 0, it has 1 O at 1.45 Å, and one O atom has moved 0.8 Å away from it.", "From its element at 0 K, whatever else that would form, it costs 1.10 eV less.", "No run was made at a positive charge, since the search stops where PBEsol shows no level of the defect's own for more holes, so such a state isn't ruled out.", "With the Fermi level at the valence-band top, the formation energy is 5.54 eV at a charge of −1. By these runs that charge is never stable.", "The remaining notes are on the crystal's structure and ground state.", "The crystal's relaxation began in space group Pmn2_1 with 14 atoms in the primitive cell, and ended within 0.03 Å of the higher symmetry of space group Pmmn.", "The crystal lies 13 meV per atom above another structure of this formula, one from our own calculations in space group P4/n."]}, "run_times": {"this_property": ["Our DFT code, r²SCAN single point, 2 runs (14 atoms): 6 s (48 k-points) and 9 s (224 k-points) on 4 vCPUs (AMD EPYC).", "Our DFT code, r²SCAN single point with band energies (14 atoms, 48 k-points, bands at 97 k-points): 7 s on 16 vCPUs (AMD EPYC).", "Our DFT code, r²SCAN single point with band energies, 3 runs (14 atoms): from 8 s (48 k-points, bands at 31 k-points) to 9 s (120 k-points, bands at 4 k-points) on 4 vCPUs (AMD EPYC), summing to 25 s.", "Our DFT code, HSE06 single point with band energies (14 atoms, 64 k-points, bands at 3 k-points): 49 s on 16 vCPUs (AMD EPYC).", "Our DFT code, r²SCAN DFPT Γ-point phonons, permittivity and Born charges with their ground state (14 atoms, 100 k-points, further k-points of its own for the field's response): 31 s on 16 vCPUs (AMD EPYC).", "pydefect, finite-size charge corrections, 6 runs: 2 to 3 s each on 4 vCPUs (Intel Xeon), summing to 15 s.", "Its runs, timed or not, include those on the perfect crystal, and any on an element, but not those behind its hull of competing phases."]}}